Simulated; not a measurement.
{"formula": "Na3AlF6", "space_group": "P2_1/c", "property": "Bader charges", "method": {"name": "r²SCAN, with Bader's analysis of the density", "program": "our DFT code", "known_error": "In our tests on over 100 crystals, our DFT code's and VASP's mean charges of an element differed by 0.01 e in the median, and by about 0.3 e at most, in perchlorates, where our DFT code's match a calculation with all the electrons."}, "notes": ["A Bader charge is not an oxidation state: in a salt it's usually smaller, and in an alloy it also counts how the atoms share the space.", "Our own script averages the atoms' charges, and gives any maximum of the density on a bond between two like atoms of a non-metal or metalloid to those atoms.", "The remaining notes are on the crystal's structure and ground state.", "The gap of a halide in r²SCAN is typically 25 to 35% too narrow, by our tests."], "caution": "The crystal's structure or ground state is in some doubt; see the notes after the results.", "values": {"mean_charges_e": {"Na": 0.91, "Al": 2.63, "F": -0.89}, "mean_basin_volumes_Å3": {"Na": 8.0, "Al": 3.0, "F": 14.7}}, "structure": {"cell": {"a": 5.354, "b": 5.586, "c": 9.36, "beta": 124.57}, "sites": [["Na", "2a", 0, 0, 0], ["Na", "4e", 0.2287, 0.0583, 0.7465], ["Al", "2d", 0.5, 0, 0.5], ["F", "4e", 0.1767, 0.1748, 0.4513], ["F", "4e", 0.2687, 0.7307, 0.4333], ["F", "4e", 0.3896, 0.0479, 0.2799]], "relaxed_in": "r²SCAN", "starting_structure": "a measured one from the Crystallography Open Database"}, "ground_state": {"method": "r²SCAN", "program": "our DFT code", "energy_above_hull_meV_per_atom": 0, "magnetic_order": "none"}, "notes_on_the_results": {"notes": ["The remaining notes are on the crystal's structure and ground state.", "Only estimates put some other structures of this formula higher, so one may still be lower. They rest partly on a stored DFT result in our DFT code's r²SCAN, and partly on structures that a learned potential relaxed, and DFT didn't."]}, "run_times": {"this_property": ["Our DFT code, r²SCAN single point with Bader charges (20 atoms, 168 k-points): 10 s on 16 vCPUs (AMD EPYC)."]}}